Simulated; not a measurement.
{"series": "Pb in place of Si at the dislocations of Si", "what_changes": "the dislocation", "about": "These values are gathered from the members' own records, and the series may have further members that aren't given here. A pair of members is compared in the methods that have both. The methods disagree on it if two put it in opposite orders, each by more than any stated margin, and it's otherwise too close to tell if one is within that margin. Signs are counted likewise. A percentage is null where the mean size is within the margin. Agreement between methods doesn't show that they're right.", "quantities": [{"quantity": "the binding energy at the best place found, with the Fermi level at mid-gap unless a note says otherwise, in eV (positive for attraction)", "methods_and_checks": ["Plane-wave PAW DFT, on periodic arrays of dislocations 1 to 4 nm apart. r²SCAN relaxed the structures, and the other methods are single points. This kind of calculation missed its small check against measurements. In Si, r²SCAN binds neutral O 44% and neutral B 90% more strongly than measured, and neutral Au 53% more weakly, though measurements average over sites. A weaker check of sites, mostly against images of nitride alloys, passed with 9 of 10: in eight cases in GaN, AlN and diamond (four from one experiment) r²SCAN puts the solute on the observed side of the core, as its size alone would, and in GaN it picks the dislocation that gathers more Al, but not the one that gathers more Mg. Binding energies in other hosts, and the charge levels, are unchecked."], "members": [{"member": "30° Shockley partial", "r²SCAN": 0.41, "HSE06": 0.41, "dielectric-dependent r²SCAN hybrid": 0.42}, {"member": "90° Shockley partial (double period)", "r²SCAN": 0.62, "HSE06": 0.62, "dielectric-dependent r²SCAN hybrid": 0.63}, {"member": "90° Shockley partial (single period)", "r²SCAN": 0.6, "HSE06": 0.6, "dielectric-dependent r²SCAN hybrid": 0.61}, {"member": "Frank partial of interstitial type", "r²SCAN": 0.87, "HSE06": 0.86, "dielectric-dependent r²SCAN hybrid": 0.87}, {"member": "Frank partial of vacancy type", "r²SCAN": 0.88, "HSE06": 0.87, "dielectric-dependent r²SCAN hybrid": 0.88}, {"member": "perfect 60° dislocation (glide set)", "note": "In r²SCAN the clean cell would itself take up charge at that Fermi level, so the neutral line isn't the true reference there.", "r²SCAN": 1.02, "HSE06": 1.0, "dielectric-dependent r²SCAN hybrid": 1.02}, {"member": "Lomer edge dislocation", "note": "Its record lists doubts.", "r²SCAN": 1.25, "HSE06": 1.23, "dielectric-dependent r²SCAN hybrid": 1.26}, {"member": "perfect screw dislocation (glide set)", "r²SCAN": 0.42, "HSE06": 0.4, "dielectric-dependent r²SCAN hybrid": 0.41}], "agreement": {"margin": 0.03, "all methods": {"on_each_member's_sign": {"agree": 8, "disagree": 0}, "on_each_pair's_order": {"agree": 25, "disagree": 0, "too_close_to_tell": 3}}, "HSE06 against r²SCAN": {"on_each_member's_sign": {"agree": 8, "disagree": 0}, "on_each_pair's_order": {"agree": 25, "disagree": 0, "too_close_to_tell": 3}, "mean_difference": -0.01, "mean_absolute_difference_as_percent_of_the_mean_size": 1.3, "mean_absolute_difference_in_changes_between_members_as_percent_of_their_mean_size": 3.0}, "dielectric-dependent r²SCAN hybrid against r²SCAN": {"on_each_member's_sign": {"agree": 8, "disagree": 0}, "on_each_pair's_order": {"agree": 25, "disagree": 0, "too_close_to_tell": 3}, "mean_difference": 0.00375, "mean_absolute_difference_as_percent_of_the_mean_size": 0.8, "mean_absolute_difference_in_changes_between_members_as_percent_of_their_mean_size": 2.3}}}]}